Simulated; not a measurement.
{"formula": "Rb2TlZrOF5", "space_group": "I4mm", "property": "spin–orbit splittings at the band edges", "method": {"name": "r²SCAN with spin–orbit coupling", "program": "dft", "known_error": "In our tests on 11 semiconductors with no atom heavier than tellurium, r²SCAN's split-off energies were typically 5% under the measured ones (in Carrier and Wei, arXiv:cond-mat/0403409), while its gaps are usually too narrow, and its spin splittings have had only one test against measurement (Sakano et al., arXiv:1205.3005)."}, "notes": ["The bands, and so the gap, were made self-consistent with spin–orbit coupling, with no atom moved.", "Coordinates of k are in the reciprocal axes of the conventional cell.", "The remaining notes are on the crystal's structure and ground state.", "The gap of a halide in r²SCAN is typically 25 to 35% too narrow, by our tests.", "With spin–orbit coupling a gap in r²SCAN is usually too narrow, so it needn't be nearer the real one than the gap without."], "structure": {"cell": {"a": 6.629, "c": 9.349}, "sites": [["Rb", "4b", 0, 0.5, 0], ["Tl", "2a", 0, 0, 0.223], ["Zr", "2a", 0, 0, 0.7501], ["O", "2a", 0, 0, 0.952], ["F", "2a", 0, 0, 0.5197], ["F", "8c", 0.2175, 0.2175, 0.721]], "relaxed_in": "r²SCAN", "starting_structure": "a calculated one from the Alexandria database"}, "values": {"r²SCAN_gap_without_the_coupling_eV": 4.5, "r²SCAN_gap_with_the_coupling_eV": 4.29, "valence_top_at": "zone-boundary point k = (0.5, 0, 0.5)", "conduction_bottom_at": "near k = (0.46, 0, 0.33)", "valence_spin_splitting_meV": 0, "valence_spin_splitting_coefficient_α_eV_Å": "under 0.05", "conduction_spin_splitting_meV": 37, "conduction_spin_splitting_coefficient_α_eV_Å": 0.25}, "ground_state": {"method": "r²SCAN", "program": "dft", "energy_above_hull_meV_per_atom": 74, "magnetic_order": "none"}, "notes_on_the_results": {"notes": ["Without the coupling, neither edge is a threefold level that lies clear of the other bands, so no split-off energy is given.", "Spins at the valence edge: the band's two branches lie within 1 meV of each other. Near the zone-boundary point k = (0.5, 0, 0.5) they have no splitting that is linear in k, or one with a coefficient under 0.05 eV Å. The fit gives about 0.027, which is too small to be resolved here.", "Spins at the conduction edge: the band's two branches lie 37 meV apart. The edge lies 0.119 Å⁻¹ from the zone-boundary point k = (0.5, 0, 0.5), where time reversal makes them meet, and 8.8 meV lower than the band there. Near that point they part by 2αk, with a linear coefficient α of 0.25 eV Å along [2 0 −3], 0.09 along [0 1 0], and next to nothing at right angles to both. The edge's offset is partly in a direction with less splitting, and parts the levels only as 0.086 Å⁻¹ would at the largest α. The spins mix Rashba's pattern with Dresselhaus's. Their component along any one axis makes up at most 89% of their squared length, with each direction of k weighted by its splitting squared. The points that are equivalent to it, or nearly, have other axes, and over them all the share is 46%. Rashba's pattern makes up 70% of the spins' squared length, with the same weights."]}, "run_times": {"this_property": ["r²SCAN+SOC single point with band energies (10 atoms, 75 k-points, with a search for the band edges over many further k-points): 44 s on 16 vCPUs (Intel Xeon)."]}}